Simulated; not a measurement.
{"formula": "Zr6Ir5Pd", "space_group": "P2/m", "property": "optical response and colour of a metal", "method": {"name": "r²SCAN", "program": "dft", "known_error": "In our tests on 21 metals, its reflectance near 633 nm missed the measured one by 4 percentage points in the median, but by 19 to 28 in copper, TiN and AuAl₂, and in an earlier test by 38 in VN."}, "notes": ["The spectrum is that of independent particles, without local fields or spin–orbit coupling. The free electrons' damping isn't calculated, but taken as 0.1 eV. The transitions between bands are smeared by 0.1 eV, and their lifetimes, which would smooth peaks and dips, are left out.", "A reflectance is a flat surface's at normal incidence, and the colour is that of its mirror reflection in daylight. They and ε are means over polarisations. The film is free-standing and has that mean ε, and the sunlight is AM1.5G. The sphere is far smaller than the wavelength, and a value for a range is a mean over photon energy. The dip is the lowest clear local minimum from 390 to 750 nm, and its place is only rough.", "The lowest plasmon is taken as the first energy at which ε₁ rises through zero with an ε₂ under 2, or under 5 if that zero is sharp. The strongest peak of energy loss can lie far higher. Over 8 eV ε₁ often grazes zero, so the plasmon can be many eV wide, and another zero could have counted. Its energy hasn't been tested against measurement."], "values": {"unscreened_plasma_energy_of_free_electrons_eV": 4.93, "least_unscreened_plasma_energy_over_polarisations_eV": 4.45, "polarisation_of_plasmon_and_onset": "in the direction in which the crystal conducts best", "lowest_plasmon_eV": 11.81, "interband_onset_eV": null, "reflectance_percent": {"450 nm": 39, "550 nm": 45, "633 nm": 59, "650 nm": 60}, "permittivity_at_633_nm": {"ε1": -5.5, "ε2": 14}, "dip_in_reflectance": {"wavelength_nm": 480, "reflectance_percent": 39}, "interband_ε2": {"0.5 eV": 89, "0.75 eV": 57, "1 eV": 35, "1.25 eV": 24, "1.5 eV": 20, "2 eV": 13, "3 eV": 12, "5 eV": 13}, "plasmonic_quality_−ε1/ε2_at_633_nm": 0.38, "colour_CIELAB": {"L*": 74, "a*": 9, "b*": 9, "C*": 13}, "sunlight_absorbed_by_an_opaque_piece_percent": 38, "daylight_through_a_10_nm_film_percent": 36, "width_of_hyperbolic_range_eV": 0.0, "absorption_of_a_small_sphere_in_water_um2_per_um3": {"400 to 700 nm": 17, "700 to 1350 nm": 4.9}, "mean_interband_ε2_from_800_to_2500_nm": 41}, "structure": {"cell": {"a": 4.591, "b": 6.817, "c": 7.066, "beta": 103.61}, "sites": [["Zr", "2i", 0, 0.2471, 0], ["Zr", "4o", 0.328, 0.2492, 0.6654], ["Ir", "1d", 0.5, 0, 0], ["Ir", "2m", 0.1756, 0, 0.3398], ["Ir", "2n", 0.1701, 0.5, 0.3288], ["Pd", "1e", 0.5, 0.5, 0]], "relaxed_in": "r²SCAN", "starting_structure": "a calculated one from the Alexandria database"}, "ground_state": {"method": "r²SCAN", "program": "dft", "energy_above_hull_meV_per_atom": 99, "magnetic_order": "none"}, "notes_on_the_results": {"notes": ["The free electrons' plasma energy is 4.93 eV (5.5 along b, 4.8 at 27° from a and 4.5 at 14° from c). The plasmon is given for light polarised in the direction in which the crystal conducts best. That polarisation's ε₁ first rises through zero at 2.33 eV, but with an ε₂ of 7.9 that is too damped to count as a plasmon. The lowest zero that is sharp, or has little loss, is the plasmon at 11.81 eV.", "Up to 8 eV, the mean ε₂ of the transitions between bands has a local peak of 19 at 4.2 eV. For light polarised in the direction in which the crystal conducts best, the ε₂ of the transitions between bands is already over 1 at 0.3 eV, the lowest energy that is looked at, so no onset is given. A clear window, in which it stays under 1 just above the plasmon, is looked for only where the plasmon lies under 5 eV.", "At 633 nm, depending on the polarisation, the reflectance runs from 56 to 61%, a contrast of 6 points by the unrounded values.", "Between 0.5 and 5 eV, a small sphere of it in water absorbs with its most prominent peak at 2.25 eV, where its cross-section for each volume is 23 μm² per μm³ and ε is −1.8 + 8.4i for the polarisation that absorbs most. By 5 eV that cross-section has risen further, to 44. The sphere's plasmon needs ε₁ near −3.5 and a small ε₂.", "From 4.10 eV to 4.52 eV, ε₁ is negative for one polarisation and positive for another, and that is the widest of several such stretches. But to count as hyperbolic it has to be larger in size than ε₂ in both, and no such range is 0.05 eV wide. Within that stretch it comes nearest at 4.24 eV, where ε is −2.7 + 18i at 30° from c and 2.8 + 18i at 44° from a."]}, "run_times": {"this_property": ["r²SCAN single point with independent-particle optics (12 atoms, 280 k-points, 140-point k-mesh for the optics, 215 bands, k·p interpolation between the k-points): 2.5 min on 16 vCPUs (Intel Xeon)."]}}